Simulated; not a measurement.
{"formula": "Ra2FeWO6", "space_group": "I4/mmm", "property": "altermagnetism and spin splitting", "method": {"name": "r²SCAN+U (U = 2.5 eV on Fe and 3 eV on W)", "program": "dft", "known_error": "Its classing of a given order agreed with a second analysis for all 137 antiferromagnets in our tests, so it is as sure as the calculated order and structure."}, "notes": ["In the calculated order, spins are opposed in half of the Fe–Fe pairs at 5.82 Å and in half at 5.95 Å. The real crystal's pattern can be another.", "The values leave out spin–orbit coupling.", "The remaining notes are on the crystal's structure and ground state.", "Nearly all the compounds of Ra from which the hull is built are copies of like elements' compounds, so a missing competing phase is likelier than usual.", "In our tests on oxides, the gap in r²SCAN with a U missed measured ones by 0.5 eV on average, and was about as often too wide as too narrow.", "r²SCAN+U can choose the wrong magnetic order, or give one to a crystal that really has none."], "caution": "The crystal's structure or ground state is in some doubt; see the notes after the results.", "structure": {"cell": {"a": 5.954, "c": 8.046}, "sites": [["Ra", "4d", 0, 0.5, 0.25], ["Fe", "2a", 0, 0, 0], ["W", "2b", 0, 0, 0.5], ["O", "4e", 0, 0, 0.2576], ["O", "8h", 0.2708, 0.2708, 0]], "relaxed_in": "r²SCAN+U (U = 2.5 eV on Fe and 3 eV on W)", "starting_structure": "a guess, made by putting other elements into another crystal's structure, with its cell estimated from like compounds, by learned potentials and a fit to DFT's volumes"}, "values": {"is_altermagnet": false, "largest_spin_moment_within_a_sphere_μB": 3.46}, "ground_state": {"method": "r²SCAN+U", "program": "dft", "energy_above_hull_meV_per_atom": 0, "magnetic_order": "antiferromagnetic"}, "notes_on_the_results": {"notes": ["It isn't an altermagnet, since a translation takes one spin's atoms to the other's, which makes the two spins' bands the same at every k-point. None of the orders that were searched is one.", "The remaining notes are on the crystal's structure and ground state.", "The lowest calculated mixture of competing phases rests on the fitted energy of Fe, with which that metal's compounds are usually off by 0.1 eV for each of its atoms, and seldom by over 0.3. Alloys and other metal-rich compounds of Fe are left out in r²SCAN+U, and one of them might lower the mixture."]}}